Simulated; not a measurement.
{"formula": "InSn3", "space_group": "I4/mmm", "property": "relaxed structure and formation energy", "method": {"name": "r²SCAN", "program": "dft", "known_error": "On alloys and other crystals with few anions or none in our tests, it missed measured formation enthalpies by 0.05 eV per atom and volumes by 1.5% on average. Its competing phases and elements may have used any of our builds. Put on one zero, their energies agreed within 0.13 meV per atom in nine of ten, but about one magnetic run in fifty ended in another state."}, "notes": ["A learned potential took the relaxation's first steps, and DFT finished it. No distortion of lower symmetry was looked for, except any that an order of spins or orbitals brings, so the crystal may be unstable against one.", "The values with spin–orbit coupling rest on a further run, with no atom moved. All the others leave it out.", "The hull is built from a list of measured and predicted phases of these elements, in the same method. Most of those were relaxed by a learned potential and then loosely by DFT, which in a few left the potential's cell as it was.", "The states at the Fermi level are averaged over about 0.1 eV.", "A label such as Sn1 counts that element's sites, in the structure's order.", "The formation energy is relative to tetragonal In and grey Sn.", "r²SCAN puts grey tin, the reference for Sn, about 0.1 eV per atom too far below white tin, the metal (against the real difference in Mehl et al., arXiv:2010.07168). So a metal's formation energy can be about 0.1 eV too high for each Sn atom, as our fit to measured intermetallics also finds, with a wide scatter. That changes its energy above the hull only where elemental Sn is a competing phase."], "values": {"formation_energy_eV_per_atom": 0.171, "energy_above_hull_meV_per_atom": 171, "cohesive_energy_eV_per_atom": 2.87, "band_gap_eV": 0.0, "states_at_fermi_level_per_eV_per_atom": 0.42, "unenhanced_sommerfeld_coefficient_mJ_per_K2_per_mol_of_atoms": 0.99, "density_g_per_cm3": 7.23, "volume_Å3_per_atom": 27.05, "magnetic_order": "none", "formation_energy_with_spin_orbit_eV_per_atom": 0.176, "band_gap_with_spin_orbit_eV": 0.0, "states_at_fermi_level_with_spin_orbit_per_eV_per_atom": 0.43, "dimensions_of_bonding": 3, "is_polar": false, "nearest_neighbours_Å": {"In–Sn": 3.3, "Sn–Sn": 3.3}, "neighbours": {"In": "12 Sn (8 at 3.30 and 4 at 3.54 Å) [cuboctahedron]", "Sn1": "8 Sn at 3.30 Å and 4 In at 3.54 Å [cuboctahedron]", "Sn2": "4 In at 3.30 Å and 8 Sn (4 at 3.30 and 4 at 3.54 Å) [cuboctahedron]"}, "lowest_mixture_of_other_formulas": [{"formula": "Sn", "share_of_atoms": 0.75}, {"formula": "In", "share_of_atoms": 0.25}], "energy_above_that_mixture_meV_per_atom": 171}, "structure": {"cell": {"a": 5.01, "c": 8.623}, "sites": [["In", "2a", 0, 0, 0], ["Sn", "2b", 0, 0, 0.5], ["Sn", "4d", 0, 0.5, 0.25]], "relaxed_in": "r²SCAN", "before_relaxation": {"source": "a calculated one from the Alexandria database", "space_group": "I4/mmm", "cell": {"a": 4.947, "c": 8.988}, "sites": [["In", "2a", 0, 0, 0], ["Sn", "2b", 0, 0, 0.5], ["Sn", "4d", 0, 0.5, 0.25]]}}, "notes_on_the_results": {"notes": ["Another structure of this formula, one from the Materials Project in space group P6_3/mmc, lies 8 meV per atom above the crystal.", "No moments survive from a start with parallel spins."]}, "run_times": {"relaxation_and_ground_state": ["The learned potential PET-MAD, first guess at the structure, which DFT may not use (4 atoms): 16 s on 4 vCPUs (AMD EPYC).", "r²SCAN single point, 3 runs (4 atoms): from 4 s (7×7×7 k-mesh, light settings) to 19 s (7×7×7 k-mesh, spin-polarised, light settings) on 4 vCPUs, summing to 28 s.", "r²SCAN relaxation, 2 runs (4 atoms): 11 s (432 k-points, 9 steps) and 57 s (2,025 k-points, 7 steps) on 4 vCPUs.", "r²SCAN single point with band energies (4 atoms, 432 k-points, bands at 199 k-points): 13 s on 4 vCPUs (AMD EPYC 9R45).", "r²SCAN single point with density of states (4 atoms, 12×12×12 k-mesh): 13 s on 4 vCPUs (Intel Xeon 6975P-C).", "r²SCAN+SOC single point with density of states (4 atoms, 12×12×12 k-mesh): 31 s on 4 vCPUs (Intel Xeon 6975P-C).", "Together these used 11 vCPU-minutes."]}}